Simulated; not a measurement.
{"formula": "K4P21I", "space_group": "Cmcm", "property": "relaxed structure and formation energy", "method": {"name": "r²SCAN+rVV10", "program": "dft"}, "notes": ["A learned potential took the relaxation's first steps, and DFT finished it. No distortion of lower symmetry was looked for, except any that an order of spins or orbitals brings, so the crystal may be unstable against one.", "The values with spin–orbit coupling rest on a further run, with no atom moved. All the others leave it out.", "The hull is built from a list of measured and predicted phases of these elements, in the same method. Most of those were relaxed by a learned potential and then loosely by DFT, which in a few left the potential's cell as it was.", "A label such as K1 counts that element's sites, in the structure's order.", "The formation energy is relative to bcc K, black P (measured enthalpies usually start from red P or else from white P, which lies higher) and solid I₂.", "Our list of phases has no other structure of this formula, so none was compared.", "The gap in r²SCAN+rVV10 is typically 20 to 30% too narrow, by our tests."], "structure": {"cell": {"a": 21.839, "b": 12.762, "c": 9.739}, "sites": [["K", "8e", 0.1209, 0, 0], ["K", "8g", 0.0866, 0.3347, 0.25], ["P", "4c", 0, 0.5352, 0.25], ["P", "8f", 0, 0.3543, 0.5843], ["P", "8g", 0.1749, 0.5495, 0.25], ["P", "8g", 0.2193, 0.2261, 0.25], ["P", "8g", 0.227, 0.0582, 0.25], ["P", "16h", 0.0745, 0.2423, 0.6337], ["P", "16h", 0.1509, 0.3433, 0.5743], ["P", "16h", 0.2208, 0.2172, 0.583], ["I", "4c", 0, 0.0939, 0.25]], "relaxed_in": "r²SCAN+rVV10", "before_relaxation": {"source": "a measured one from the Crystallography Open Database", "space_group": "Cmcm", "cell": {"a": 21.795, "b": 12.853, "c": 9.748}, "sites": [["K", "8e", 0.1202, 0, 0], ["K", "8g", 0.0872, 0.3374, 0.25], ["P", "4c", 0, 0.5362, 0.25], ["P", "8f", 0, 0.3546, 0.5852], ["P", "8g", 0.1748, 0.5509, 0.25], ["P", "8g", 0.219, 0.2255, 0.25], ["P", "8g", 0.2267, 0.059, 0.25], ["P", "16h", 0.0746, 0.2434, 0.635], ["P", "16h", 0.1514, 0.3436, 0.5743], ["P", "16h", 0.221, 0.2179, 0.5852], ["I", "4c", 0, 0.0977, 0.25]]}}, "values": {"formation_energy_eV_per_atom": -0.355, "energy_above_hull_meV_per_atom": 0, "cohesive_energy_eV_per_atom": 3.42, "band_gap_eV": 1.27, "gap_is_direct": false, "least_direct_gap_eV": 1.4, "density_g_per_cm3": 2.29, "volume_Å3_per_atom": 26.1, "magnetic_order": "none", "formation_energy_with_spin_orbit_eV_per_atom": -0.354, "band_gap_with_spin_orbit_eV": 1.27, "least_direct_gap_with_spin_orbit_eV": 1.4, "dimensions_of_bonding": 3, "is_polar": false, "nearest_neighbours_Å": {"P–P": 2.14, "K–P": 3.18, "K–I": 3.61}, "neighbours": {"K1": "6 P (2 at 3.44, 2 at 3.50 and 2 at 3.62 Å) and 2 I at 3.79 Å", "K2": "7 P at 3.18 to 3.77 Å, 1 I at 3.61 Å and 1 K at 3.78 Å [2 more P at 3.93 Å]", "P1 and P5": "2 P at 2.14 to 2.15 Å (97 to 98° apart) and 2 K at 3.18 to 3.44 Å", "P2": "3 P (1 at 2.14 and 2 at 2.22 Å) and 2 K at 3.77 Å", "P3, P6, P7 and P8": "3 P at 2.14 to 2.26 Å and 1 K at 3.35 to 3.62 Å", "P4": "3 P (1 at 2.15 and 2 at 2.21 Å) and 1 K at 3.21 Å", "I": "6 K (2 at 3.61 and 4 at 3.79 Å)"}, "lowest_mixture_of_other_formulas": [{"formula": "KP5", "space_group": "Pmc2_1", "share_of_atoms": 0.554, "formation_energy_eV_per_atom": -0.302, "structure_is_by_analogy": true}, {"formula": "KP15", "space_group": "P-1", "share_of_atoms": 0.369, "formation_energy_eV_per_atom": -0.128, "structure_is_from": "the Materials Project"}, {"formula": "KI", "space_group": "Fm-3m", "share_of_atoms": 0.077, "formation_energy_eV_per_atom": -1.693, "structure_is_from": "the Materials Project"}], "energy_above_that_mixture_meV_per_atom": -11}, "measured": ["Measured at an unlisted temperature: a = 21.795 Å, b = 12.853 Å and c = 9.748 Å (Hönle et al., Zeitschrift für anorganische und allgemeine Chemie 630, 1858, 2004; COD 1535478). The relaxed volume is 0.6% smaller. In the measured cell, the relaxed fractional coordinates put every atom within 0.05 Å of its measured place.", "Measured: volume 26.26 Å³/atom (diffraction)."], "notes_on_the_results": {"notes": ["The relaxed crystal is itself among the listed phases, one from the Materials Project, and the Materials Project or the COD lists a sample in its space group.", "No moments survive from a start with parallel spins.", "The band gap is indirect, from the zone-boundary point k = (0.5, 0.5, 0) to the zone-boundary point k = (1, 0, 0). At their nearest, the two edges' k-points lie 0.29 Å⁻¹ apart. The least direct gap lies at a point near k = (0.67, 0.17, 0). Here k is in the reciprocal axes of the conventional cell."], "on_the_method": {"known_error": "On compounds with a large volume per atom in our tests, it missed measured formation enthalpies by 0.06 eV per atom and volumes by 1.7% on average. Its competing phases and elements may have used any of our builds. Put on one zero, their energies agreed within 0.13 meV per atom in nine of ten, but about one magnetic run in fifty ended in another state."}}, "run_times": {"relaxation_and_ground_state": ["The learned potential PET-MAD, first guess at the structure, which DFT may not use (52 atoms): 16 s on 4 vCPUs (AMD EPYC).", "r²SCAN+rVV10 single point, 3 runs (52 atoms): from 11 s (6 k-points) to 20 s (8 k-points, spin-polarised) on 16 vCPUs (AMD EPYC), summing to 46 s.", "r²SCAN+rVV10 relaxation (52 atoms, 8 k-points, 9 steps): 29 s on 16 vCPUs (AMD EPYC).", "r²SCAN+rVV10 single point with band energies, 2 runs (52 atoms, 8 k-points): 28 s (bands at 31 k-points) and 29 s (bands at 32 k-points) on 16 vCPUs (AMD EPYC).", "r²SCAN+rVV10+SOC single point with band energies (52 atoms, 6 k-points, bands at 12 k-points): 71 s on 16 vCPUs (AMD EPYC).", "Together these used 55 vCPU-minutes."]}}